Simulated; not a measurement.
{"material": "perovskite SrHfO₃ with 1 Hf for Sr and 1 Sr vacancy in 8 formula units, in the lowest arrangement found, stress-free", "wanted": "its permittivity, soft modes and gap, as a capacitor's dielectric", "method": "Plane-wave PAW DFT in VASP 6.6.1 (a patched build, r10), at 0 K and without spin, in a neutral periodic cell, Sr₆Hf₉O₂₄. It has a cutoff of 600 eV, mostly the GW potentials, a correction for Pulay stress, and 8 k-points, moved a quarter of a step off Γ. The learned potential PET-MAD relaxed all 3 distinct arrangements of the added and missing atoms. It then searched for distortions from 40 shaken starts, and PBEsol relaxed its lowest 3 minima and went on from the lowest. Each functional relaxed the atoms and the lattice itself, and went on downhill wherever a vibration at Γ was unstable, alone or with a strain, whose stiffness was taken from the learned potential. So only distortions with this cell's period were tried. Force constants are by central differences: along all 114 directions in PBEsol, and along the soft and polar ones (19 in r²SCAN+rVV10 and 18 in the LDA) in the others, with PBEsol's between the rest. Optical permittivities and Born charges are by perturbation theory, which VASP doesn't have for meta-GGAs. So each permittivity that is labelled r²SCAN+rVV10 has that functional's structure and forces, but PBEsol's optical part and Born charges on that structure. For fields of 1 MV/cm, the atoms are relaxed at fixed strain under the field's forces on their zero-field Born charges, with the symmetry that the field leaves. Gaps are on a finer mesh through Γ. A hybrid's is for the r²SCAN+rVV10 structure, as PBEsol's gap there plus the hybrid's change from it on a coarse mesh. The dielectric-dependent hybrid is PBE0 with its share of exact exchange set to 1 over PBEsol's mean optical permittivity there.", "definitions": "Permittivities are relative and at fixed strain, for one domain with classical ions at 0 K, and have no part from moving walls, hopping defects or carriers. a, b and c are the conventional axes of the ideal perovskite structure, as this cell deforms them. Where it shears them, values along a, b and c are along the three perpendicular directions that lie nearest to them. A mean is a third of the trace. A numerical range is for every force constant being 0.1 eV/Å² stiffer or softer, and a permittivity is given as over a value where a direction that carries a dipole is too flat to resolve. The permittivity between two fields is the change in electric displacement over the change in field, each applied to the relaxed cell. An axis's soft mode is the lowest transverse vibration that gives at least a tenth of the ions' permittivity along it, or else the one that gives most. Where several give about a tenth, a slight change in the forces can change which that is. A negative frequency is an imaginary one. A polar distortion is one that allows a polarisation which the ions on their ideal sites wouldn't, and may be only a dopant's off-centring. Shifts are from the nearest ideal sites, less the anions' mean shift. Their polarisation has no part from the electrons, and includes that of the atoms that move around a dopant or vacancy, which isn't ferroelectricity. Space groups hold within 0.012 Å, and coordinations are Hoppe's effective ones. A cell's framework is the bonds of the cations on Hf's sites, up to 1.3 times each one's mean length. The cell counts as its phase while it keeps most of the ideal framework's bonds, gains few others, and keeps roughly its shape, so it may be tilted, distorted, or rebuilt around a dopant.", "known_errors": ["Against measurements, where the first method is judged by marks that were set beforehand. In these checks alone, a cell with any polar distortion counts as having a 1/ε of 0, since none of the measured crystals is ferroelectric.", "1/ε of zirconates, hafnates, scandates and like perovskites at room temperature, in r²SCAN+rVV10, PBEsol and the LDA: 22 values are off by a mean 10%, 13% and 11%, or with signs −2.5%, −8% and −2.3% (mark 20%). That passes.", "1/ε between undoped oxides or their axes, in r²SCAN+rVV10, PBEsol and the LDA: 20 changes are off by 23%, 24% and 26% of their mean size (mark 50%); the sign is right in 20, 20 and 20 of 20 (mark 80%). That passes. Scored again afterwards, with each polar cell's own permittivity: 20 changes are off by 24%, 26% and 26% of their mean size; the sign is right in 20, 19 and 20 of 20.", "1/ε with doping or alloying, in rutile, perovskites and MgO, where Al in rutile has only a sign, in r²SCAN+rVV10, PBEsol and the LDA: 7 changes are off by 132%, 122% and 136% of their mean size (mark 50%); the sign is right in 8, 5 and 7 of 10 (mark 80%). That misses. Scored again afterwards, with each polar cell's own permittivity: 7 changes are off by 62%, 72% and 63% of their mean size; the sign is right in 8, 6 and 7 of 10.", "The permittivity in a field has no check against measurements for such oxides.", "Undoped oxides' soft modes at room temperature, in r²SCAN+rVV10, PBEsol and the LDA: 11 values are off by a mean 17%, 27% and 15%, or with signs −14%, −27% and −9% (mark 15%). That misses.", "Undoped oxides' lattice constants at room temperature, in r²SCAN+rVV10, PBEsol and the LDA: 12 values are off by a mean 0.2%, 0.3% and 1.2%, or with signs −0.2%, −0.3% and −1.2% (mark 0.5%). That passes.", "Undoped oxides' optical permittivity, which for the first method is PBEsol's on its structure, in r²SCAN+rVV10, PBEsol and the LDA: 7 values are off by a mean 15%, 16% and 15%, or with signs 15%, 16% and 15% (mark 10%). That misses.", "Undoped oxides' gaps, mostly optical ones, in HSE06, the dielectric-dependent hybrid, r²SCAN+rVV10, PBEsol and the LDA: 18 values are off by a mean 8%, 6%, 29%, 42% and 40%, or with signs −2.6%, 3.0%, −29%, −42% and −40% (mark 10%); 11 changes are off by 38%, 20%, 38%, 48% and 43% of their mean size (mark 50%); the sign is right in 10, 11, 10, 9 and 10 of 11 (mark 80%). That passes.", "A ferroelectric cell's permittivity is that of one frozen domain. So a dopant or strain that makes it more polar can lower it here, and yet raise it at room temperature, by bringing the Curie point nearer. No such permittivity has a check against measurements.", "A finer k-mesh moved a soft mode's force constant by up to 0.1 eV/Å² in rutile, anatase and SrTiO₃, which is about 3% of a permittivity of 100, and 30% of one of 1,000. Equivalent axes can differ by as much. Four cases were repeated whole on finer meshes, which moved their gaps by under 1%.", "In the first 63 repeats in Quantum ESPRESSO, with other potentials, PBEsol's 1/ε differed by a median 3%. Soft crystals differed more: KTaO₃'s permittivity was about 330 here and 2,500 there, and BaO's 109 and 75.", "A doped cell is one arrangement, and not an average over them. So the arrangement, and the cell's shape, can decide the sign of a change, and of a trend with the share.", "The learned potential slightly favours polar forms. Of the first 135 cells that were searched again from another seed, two ended lower, by 1 and 4 meV per formula unit. "], "static_permittivity_along_a_b_c": {"r²SCAN+rVV10": [23.4, 23.1, 30.1], "PBEsol": [25.8, 24.9, 37.0], "LDA": [24.8, 23.3, 36.5]}, "mean_static_permittivity": {"r²SCAN+rVV10": 25.5, "PBEsol": 29.2, "LDA": 28.2}, "optical_permittivity_along_a_b_c": {"PBEsol on the r²SCAN+rVV10 structure": [4.38, 4.41, 4.47], "PBEsol": [4.38, 4.41, 4.47], "LDA": [4.4, 4.44, 4.5]}, "along c (the most polarisable axis in PBEsol)": {"static_permittivity's_numerical_range": {"r²SCAN+rVV10": [28.7, 31.8], "PBEsol": [34.3, 40.7], "LDA": [33.7, 40.4]}, "permittivity_between_fields_of_±1_MV_per_cm": {"r²SCAN+rVV10": 30.0, "PBEsol": 36.9, "LDA": 36.3}, "polarisation_gained_in_each_field_uC_per_cm2": {"r²SCAN+rVV10": [2.57, 2.57], "PBEsol": [3.18, 3.18], "LDA": [3.12, 3.12]}, "energy_stored_in_each_field_J_per_cm3": {"r²SCAN+rVV10": [1.28, 1.28], "PBEsol": [1.59, 1.59], "LDA": [1.56, 1.56]}}, "soft_mode_along_a_b_c_per_cm": {"r²SCAN+rVV10": [79, 195, 54], "PBEsol": [73, 163, 46], "LDA": [75, 167, 45]}, "its_share_of_the_ions'_permittivity": {"r²SCAN+rVV10": [0.12, 0.24, 0.32], "PBEsol": [0.15, 0.1, 0.4], "LDA": [0.14, 0.11, 0.42]}, "the_cell's_lowest_and_highest_optical_vibration_per_cm": {"PBEsol": [46, 828]}, "gap_eV": {"r²SCAN+rVV10": 4.63, "PBEsol": 4.04, "LDA": 4.02, "HSE06": 5.72, "dielectric-dependent hybrid": 6.25}, "dielectric-dependent_hybrid's_share_of_exact_exchange": 0.226, "space_group": {"r²SCAN+rVV10": "Pmm2, with a polar distortion", "PBEsol": "Pmm2, with a polar distortion", "LDA": "Pmm2, with a polar distortion"}, "a_b_c_A": {"r²SCAN+rVV10": [4.044, 4.075, 4.006], "PBEsol": [4.044, 4.069, 4.007], "LDA": [4.013, 4.035, 3.975]}, "angles_deg": {"r²SCAN+rVV10": [90.0, 90.0, 90.0], "PBEsol": [90.0, 90.0, 90.0], "LDA": [90.0, 90.0, 90.0]}, "volume_per_formula_unit_A3": {"r²SCAN+rVV10": 66.02, "PBEsol": 65.94, "LDA": 64.37}, "mean_polar_shift_of_Hf_along_a_b_c_A": {"r²SCAN+rVV10": [0.0, 0.098, 0.0], "PBEsol": [0.0, 0.096, 0.0], "LDA": [0.0, 0.093, 0.0]}, "polarisation_of_the_ions'_shifts_by_formal_charges_uC_per_cm2": {"r²SCAN+rVV10": 11.7, "PBEsol": 11.6, "LDA": 11.5}, "mean_angle_at_the_anions_that_join_octahedra_deg": {"r²SCAN+rVV10": 153.2, "PBEsol": 152.9, "LDA": 152.5}, "what_explains_them_in_r²SCAN+rVV10": {"by_element": {"Sr": {"mean_bond_A": 2.643, "shortest_bond_A": 2.391, "coordination": 8.1, "largest_shift_A": 0.18, "mean_PBEsol_born_charge_along_a_b_c_e": [2.53, 2.64, 2.39]}, "Hf": {"mean_bond_A": 2.084, "shortest_bond_A": 1.997, "coordination": 5.9, "largest_shift_A": 0.58, "mean_PBEsol_born_charge_along_a_b_c_e": [5.37, 5.26, 5.75]}, "O": {"largest_shift_A": 0.75, "mean_PBEsol_born_charge_along_a_b_c_e": [-2.65, -2.63, -2.75]}}, "framework's_bonds": {"ideal": 48, "lost": 0, "new": 0}, "valence_edge": {"over_the_mean_potential_at_the_oxygen_cores_eV": 121.7, "elements'_shares": {"O": 0.96}}, "conduction_edge": {"over_the_mean_potential_at_the_oxygen_cores_eV": 126.33, "elements'_shares": {"Hf": 0.79, "Sr": 0.14, "O": 0.07}}}, "changes": {"from": "perovskite SrHfO₃, stress-free", "1000 over the mean static permittivity": {"r²SCAN+rVV10": 2.8, "PBEsol": 0.9, "LDA": -0.5, "methods_agree_on_the_sign": "too close to tell"}, "the permittivity between fields of ±1 MV/cm along the most polarisable axis": {"r²SCAN+rVV10": 1.9, "PBEsol": 5.5, "LDA": 7.1, "methods_agree_on_the_sign": "yes"}, "the gap, in eV": {"r²SCAN+rVV10": -0.15, "PBEsol": -0.14, "LDA": -0.12, "HSE06": -0.14, "dielectric-dependent hybrid": -0.14, "methods_agree_on_the_sign": "yes"}}, "r²SCAN+rVV10_structure": {"cell_A": [[8.087, 0.0, 0.0], [0.0, 8.15, 0.0], [0.0, 0.0, 8.012]], "fractional_positions": {"Sr": "0.0000 0.9781 0.0000; 0.0000 0.4919 0.0000; 0.0000 0.5137 0.5000; 0.5000 0.9847 0.0000; 0.5000 0.0135 0.5000; 0.5000 0.5188 0.5000", "Hf": "0.0000 0.0680 0.5000; 0.2570 0.2532 0.2474; 0.2570 0.2532 0.7526; 0.2488 0.7493 0.2498; 0.2488 0.7493 0.7502; 0.7430 0.2532 0.2474; 0.7430 0.2532 0.7526; 0.7512 0.7493 0.2498; 0.7512 0.7493 0.7502", "O": "0.1991 0.2116 0.0000; 0.0000 0.2636 0.3219; 0.1874 0.9996 0.3195; 0.3001 0.2767 0.5000; 0.0000 0.2636 0.6781; 0.1874 0.9996 0.6805; 0.2599 0.8136 0.0000; 0.0000 0.7173 0.2154; 0.2601 0.4971 0.2231; 0.2411 0.7016 0.5000; 0.0000 0.7173 0.7846; 0.2601 0.4971 0.7769; 0.8009 0.2116 0.0000; 0.5000 0.1881 0.2249; 0.8126 0.9996 0.3195; 0.6999 0.2767 0.5000; 0.5000 0.1881 0.7751; 0.8126 0.9996 0.6805; 0.7401 0.8136 0.0000; 0.5000 0.7948 0.2722; 0.7399 0.4971 0.2231; 0.7589 0.7016 0.5000; 0.5000 0.7948 0.7278; 0.7399 0.4971 0.7769"}}, "run_times": ["a search with the learned potential PET-MAD (39 atoms): 207 s on 16 vCPUs (AMD EPYC).", "PBEsol relaxation in VASP, 4 runs (39 atoms): 181 to 675 s each on 32 vCPUs (AMD EPYC, Intel Xeon).", "PBEsol forces on displaced atoms in VASP, 4 runs (39 atoms): 1,571 to 2,256 s each on 32 vCPUs (AMD EPYC).", "r²SCAN+rVV10 relaxation in VASP (39 atoms): 919 s on 32 vCPUs (AMD EPYC).", "PBEsol permittivity and Born charges by perturbation theory in VASP, 2 runs (39 atoms): 1,583 to 1,928 s each on 32 vCPUs (AMD EPYC).", "r²SCAN+rVV10 forces on displaced atoms in VASP, 4 runs (39 atoms): 728 to 1,489 s each on 32 vCPUs (AMD EPYC, Intel Xeon).", "r²SCAN+rVV10 relaxation under constant forces in VASP (39 atoms): 748 s on 32 vCPUs (AMD EPYC).", "r²SCAN+rVV10 levels on a fine mesh in VASP (39 atoms): 831 s on 32 vCPUs (AMD EPYC).", "PBEsol relaxation under constant forces in VASP (39 atoms): 484 s on 32 vCPUs (AMD EPYC).", "PBEsol levels on a fine mesh in VASP, 2 runs (39 atoms): 418 to 462 s each on 32 vCPUs (AMD EPYC).", "LDA relaxation in VASP (39 atoms): 582 s on 32 vCPUs (AMD EPYC).", "LDA forces on displaced atoms in VASP (39 atoms): 892 s on 32 vCPUs (Intel Xeon).", "LDA permittivity and Born charges by perturbation theory in VASP (39 atoms): 2,287 s on 32 vCPUs (AMD EPYC).", "LDA relaxation under constant forces in VASP (39 atoms): 378 s on 32 vCPUs (AMD EPYC).", "LDA levels on a fine mesh in VASP (39 atoms): 547 s on 32 vCPUs (AMD EPYC).", "HSE06 single point in VASP (39 atoms): 1,142 s on 32 vCPUs (Intel Xeon).", "dielectric-dependent hybrid single point in VASP (39 atoms): 1,313 s on 32 vCPUs (AMD EPYC)."]}